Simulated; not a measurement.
{"formula": "SnTe", "space_group": "Pnma", "property": "self-trapping of a carrier as a small polaron", "of": {"carrier": "electron"}, "method": {"name": "r²SCAN+rVV10 supercell at one k-point, searched from several distortions in PBEsol, with the carrier's self-interaction avoided by taking its energy from an orbital of the distorted, neutral cell and its forces from a run with a twentieth of it", "program": "VASP 6.6.1, with our DFT code for the permittivities", "known_error": "In 34 cases in oxides and halides, of which only three were free holes, it agreed with measurement on whether a carrier traps itself."}, "notes": ["A starting distortion around a single atom was calculated for Sn, and for no other element.", "The values leave out spin–orbit coupling."], "caution": "The crystal's structure or ground state is in some doubt; see the notes after the results.", "structure": {"cell": {"a": 12.256, "b": 4.429, "c": 4.748}, "sites": [["Sn", "4c", 0.12, 0.25, 0.0922], ["Te", "4c", 0.358, 0.25, 0.0112]], "relaxed_in": "r²SCAN+rVV10", "starting_structure": "a calculated one from the Open Quantum Materials Database"}, "values": {"trapping_energy_eV": 0.0}, "ground_state": {"method": "r²SCAN+rVV10", "program": "our DFT code", "energy_above_hull_meV_per_atom": 13, "magnetic_order": "none"}, "notes_on_the_results": {"notes": ["The supercell has 48 atoms, and its images lie 9.5 Å apart. In that cell, at one mean-value k-point, away from Γ, VASP relaxed three starting distortions with PBEsol, in which none bound the electron, and then the likeliest of them with r²SCAN+rVV10. In r²SCAN+rVV10, at that k-point, the undistorted cell's lowest empty orbital is 76% on Sn and 24% on Te, counting only what lies within spheres about the atoms, which would miss much of it if it is s-like.", "No self-trapped electron was found. From the likeliest starting structure it spread too far to count as localised in both functionals, even when the forces that it exerts on the atoms were artificially increased. So the trapping energy is given as 0. A large polaron, wider than the cell, isn't ruled out.", "The remaining notes are on the crystal's structure and ground state.", "The crystal lies 13 meV per atom above another structure of this formula, a measured one (COD 4031692) in space group Fm-3m.", "In r²SCAN+rVV10, a gap as narrow as this crystal's is often half the real one, or less."]}, "run_times": {"this_property": ["Our DFT code, r²SCAN single point, 2 runs (8 atoms): 8 s (40 k-points) and 15 s (168 k-points) on 4 vCPUs (AMD EPYC).", "Our DFT code, r²SCAN single point with band energies (8 atoms, 100 k-points, bands at 121 k-points): 8 s on 16 vCPUs (AMD EPYC).", "Our DFT code, r²SCAN single point with band energies, 3 runs (8 atoms, 100 k-points): from 12 s (bands at 26 k-points) to 14 s (bands at 10 k-points) on 4 vCPUs, summing to 38 s.", "Our DFT code, r²SCAN DFPT Γ-point phonons, permittivity and Born charges with their ground state (8 atoms, 168 k-points, further k-points of its own for the field's response): 1.7 min on 16 vCPUs (AMD EPYC)."]}}